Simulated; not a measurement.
{"formula": "ZnSc4Se2S", "space_group": "P2/m", "property": "optical response and colour of a metal", "method": {"name": "r²SCAN", "program": "dft", "known_error": "In our tests on 21 metals, its reflectance near 633 nm missed the measured one by 4 percentage points in the median, but by 19 to 28 in copper, TiN and AuAl₂, and in an earlier test by 38 in VN."}, "notes": ["The spectrum is that of independent particles, without local fields or spin–orbit coupling. The free electrons' damping isn't calculated, but taken as 0.1 eV. The transitions between bands are smeared by 0.1 eV, and their lifetimes, which would smooth peaks and dips, are left out.", "A reflectance is a flat surface's at normal incidence, and the colour is that of its mirror reflection in daylight. They and ε are means over polarisations. The film is free-standing and has that mean ε, and the sunlight is AM1.5G. The sphere is far smaller than the wavelength, and a value for a range is a mean over photon energy.", "The lowest plasmon is taken as the first energy at which ε₁ rises through zero with an ε₂ under 2, or under 5 if that zero is sharp. The strongest peak of energy loss can lie far higher. Over 8 eV ε₁ often grazes zero, so the plasmon can be many eV wide, and another zero could have counted. Its energy hasn't been tested against measurement."], "structure": {"cell": {"a": 6.684, "b": 3.731, "c": 6.676, "beta": 108.49}, "sites": [["Zn", "1a", 0, 0, 0], ["Sc", "2m", 0.2322, 0, 0.7469], ["Sc", "2n", 0.2413, 0.5, 0.2479], ["Se", "1e", 0.5, 0.5, 0], ["Se", "1g", 0.5, 0, 0.5], ["S", "1f", 0, 0.5, 0.5]], "relaxed_in": "r²SCAN", "starting_structure": "a calculated one from the Alexandria database"}, "values": {"unscreened_plasma_energy_of_free_electrons_eV": 2.79, "least_unscreened_plasma_energy_over_polarisations_eV": 2.48, "polarisation_of_plasmon_and_onset": "in the direction in which the crystal conducts best", "lowest_plasmon_eV": 17.77, "interband_onset_eV": null, "reflectance_percent": {"450 nm": 35, "550 nm": 41, "633 nm": 44, "650 nm": 46}, "permittivity_at_633_nm": {"ε1": -0.79, "ε2": 10}, "interband_ε2": {"0.5 eV": 46, "0.75 eV": 28, "1 eV": 24, "1.25 eV": 19, "1.5 eV": 15, "2 eV": 10, "3 eV": 5.8, "5 eV": 6.4}, "plasmonic_quality_−ε1/ε2_at_633_nm": 0.08, "colour_CIELAB": {"L*": 70, "a*": 1, "b*": 7, "C*": 7}, "sunlight_absorbed_by_an_opaque_piece_percent": 52, "daylight_through_a_10_nm_film_percent": 44, "width_of_hyperbolic_range_eV": 0.0, "absorption_of_a_small_sphere_in_water_um2_per_um3": {"400 to 700 nm": 27, "700 to 1350 nm": 8.5}, "mean_interband_ε2_from_800_to_2500_nm": 24}, "ground_state": {"method": "r²SCAN", "program": "dft", "energy_above_hull_meV_per_atom": 73, "magnetic_order": "none"}, "notes_on_the_results": {"notes": ["The free electrons' plasma energy is 2.79 eV (3.0 at 5° from a, 2.9 nearly perpendicular to the ab plane and 2.5 along b). The plasmon is given for light polarised in the direction in which the crystal conducts best. That polarisation's ε₁ first rises through zero at 0.93 eV, but with an ε₂ of 22 that is too damped to count as a plasmon. The lowest zero that is sharp, or has little loss, is the plasmon at 17.77 eV.", "Up to 8 eV, the mean ε₂ of the transitions between bands has a local peak of 7.8 at 5.7 eV. For light polarised in the direction in which the crystal conducts best, the ε₂ of the transitions between bands is already over 1 at 0.3 eV, the lowest energy that is looked at, so no onset is given. A clear window, in which it stays under 1 just above the plasmon, is looked for only where the plasmon lies under 5 eV.", "At 633 nm, by axis, ε is −2.1 + 11i at 32° from a, −0.83 + 9.9i along b and 0.50 + 9.9i at 51° from c. Depending on the polarisation, the reflectance runs from 41 to 48%, a contrast of 7 points.", "Between 0.5 and 5 eV, a small sphere of it in water absorbs with its most prominent peak at 3.07 eV, where its cross-section for each volume is 37 μm² per μm³ and ε is 0.32 + 5.9i for the polarisation that absorbs most. The sphere's plasmon needs ε₁ near −3.5 and a small ε₂.", "From 0.66 eV to 1.37 eV, ε₁ is negative for one polarisation and positive for another, and that is the widest of several such stretches. But to count as hyperbolic it has to be larger in size than ε₂ in both, and no such range is 0.05 eV wide. Within that stretch it comes nearest at 1.12 eV, where ε is −9.2 + 23i along b and 3.4 + 18i at 34° from a."]}, "run_times": {"this_property": ["r²SCAN single point with independent-particle optics (8 atoms, 384 k-points, 192-point k-mesh for the optics, 114 bands, k·p interpolation between the k-points): 91 s on 4 vCPUs (AMD EPYC)."]}}